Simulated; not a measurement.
{"formula": "Ba3Sn11", "space_group": "Immm", "property": "optical response and colour of a metal", "method": {"name": "r²SCAN", "program": "dft", "known_error": "In our tests on 21 metals, its reflectance near 633 nm missed the measured one by 4 percentage points in the median, but by 19 to 28 in copper, TiN and AuAl₂, and in an earlier test by 38 in VN."}, "notes": ["The spectrum is that of independent particles, without local fields or spin–orbit coupling. The free electrons' damping isn't calculated, but taken as 0.1 eV. The transitions between bands are smeared by 0.1 eV, and their lifetimes, which would smooth peaks and dips, are left out.", "A reflectance is a flat surface's at normal incidence, and the colour is that of its mirror reflection in daylight. They and ε are means over polarisations. The film is free-standing and has that mean ε, and the sunlight is AM1.5G. The sphere is far smaller than the wavelength, and a value for a range is a mean over photon energy.", "The lowest plasmon is taken as the first energy at which ε₁ rises through zero with an ε₂ under 2, or under 5 if that zero is sharp. The strongest peak of energy loss can lie far higher. Over 8 eV ε₁ often grazes zero, so the plasmon can be many eV wide, and another zero could have counted. Its energy hasn't been tested against measurement.", "The remaining notes are on the crystal's structure and ground state.", "r²SCAN puts grey tin, the reference for Sn, about 0.1 eV per atom too far below white tin, the metal (against the real difference in Mehl et al., arXiv:2010.07168). So a metal's formation energy can be about 0.1 eV too high for each Sn atom, as our fit to measured intermetallics also finds, with a wide scatter. That changes its energy above the hull only where elemental Sn is a competing phase."], "values": {"unscreened_plasma_energy_of_free_electrons_eV": 3.92, "least_unscreened_plasma_energy_over_polarisations_eV": 2.84, "polarisation_of_plasmon_and_onset": "along a", "lowest_plasmon_eV": 11.54, "interband_onset_eV": null, "reflectance_percent": {"450 nm": 64, "550 nm": 65, "633 nm": 65, "650 nm": 65}, "permittivity_at_633_nm": {"ε1": -8.4, "ε2": 26}, "interband_ε2": {"0.5 eV": 109, "0.75 eV": 58, "1 eV": 42, "1.25 eV": 34, "1.5 eV": 32, "2 eV": 26, "3 eV": 14, "5 eV": 4.3}, "plasmonic_quality_−ε1/ε2_at_633_nm": 0.32, "colour_CIELAB": {"L*": 84, "a*": -1, "b*": 0, "C*": 1}, "sunlight_absorbed_by_an_opaque_piece_percent": 32, "daylight_through_a_10_nm_film_percent": 17, "width_of_hyperbolic_range_eV": 0.0, "absorption_of_a_small_sphere_in_water_um2_per_um3": {"400 to 700 nm": 13, "700 to 1350 nm": 3.8}, "mean_interband_ε2_from_800_to_2500_nm": 49}, "structure": {"cell": {"a": 5.291, "b": 11.29, "c": 15.062}, "sites": [["Ba", "2a", 0, 0, 0], ["Ba", "4i", 0, 0, 0.3098], ["Sn", "2d", 0.5, 0, 0.5], ["Sn", "4h", 0, 0.2029, 0.5], ["Sn", "8l", 0, 0.275, 0.1417], ["Sn", "8l", 0, 0.3605, 0.3394]], "relaxed_in": "r²SCAN", "starting_structure": "a calculated one from the Alexandria database"}, "ground_state": {"method": "r²SCAN", "program": "dft", "energy_above_hull_meV_per_atom": 113, "magnetic_order": "none"}, "notes_on_the_results": {"notes": ["The free electrons' plasma energy is 3.92 eV (4.5 along a, 2.8 along b and 4.2 along c). The plasmon is given for light polarised along a, where the crystal conducts best. With the transitions between bands, the lowest plasmon lies at 11.54 eV, where that polarisation's ε₁ rises through zero and ε₂, with the free electrons' part, is 0.32.", "For light polarised along a, the ε₂ of the transitions between bands is already over 1 at 0.3 eV, the lowest energy that is looked at, so no onset is given. A clear window, in which it stays under 1 just above the plasmon, is looked for only where the plasmon lies under 5 eV.", "The absorption of a small sphere of it in water has no strong, clear peak between 0.5 and 5 eV, but rises to 98 μm² per μm³ by 5 eV. The sphere's plasmon needs ε₁ near −3.5 and a small ε₂.", "From 0.53 eV to 1.77 eV, ε₁ is negative for one polarisation and positive for another. But to count as hyperbolic it has to be larger in size than ε₂ in both, and no such range is 0.05 eV wide. Within that stretch it comes nearest at 0.78 eV, where ε is −56 + 72i along a, 16 + 46i along b and −49 + 57i along c."]}, "run_times": {"this_property": ["r²SCAN single point with independent-particle optics (14 atoms, 135 k-points, 231 bands, k·p interpolation between the k-points): 6.9 min on 4 vCPUs (Intel Xeon)."]}}